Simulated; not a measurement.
{"formula": "RbSbClF3", "space_group": "P-1", "property": "relaxed structure and formation energy", "method": {"name": "r²SCAN", "program": "dft", "known_error": "On oxides and halides in our tests, it missed measured formation enthalpies by 0.07 eV per atom and volumes by 1% on average. Its competing phases and elements may have used any of our builds. Put on one zero, their energies agreed within 0.13 meV per atom in nine of ten, but about one magnetic run in fifty ended in another state."}, "notes": ["A learned potential took the relaxation's first steps, and DFT finished it. No distortion of lower symmetry was looked for, except any that an order of spins or orbitals brings, so the crystal may be unstable against one.", "The values with spin–orbit coupling rest on a further run, with no atom moved. All the others leave it out.", "The hull is built from a list of measured and predicted phases of these elements, in the same method. Most of those were relaxed by a learned potential and then loosely by DFT, which in a few left the potential's cell as it was.", "A label such as F1 counts that element's sites, in the structure's order.", "The formation energy is relative to bcc Rb, rhombohedral Sb, Cl₂ molecules and F₂ molecules.", "The gap of a halide in r²SCAN is typically 25 to 35% too narrow, by our tests."], "structure": {"cell": {"a": 4.481, "b": 7.602, "c": 8.65, "alpha": 110.35, "beta": 99.69, "gamma": 103.28}, "sites": [["Rb", "2i", 0.0094, 0.1887, 0.3376], ["Sb", "2i", 0.3267, 0.6594, 0.2041], ["Cl", "2i", 0.4442, 0.2756, 0.0724], ["F", "2i", 0.2107, 0.2628, 0.7025], ["F", "2i", 0.3189, 0.6249, 0.4205], ["F", "2i", 0.4019, 0.945, 0.3131]], "relaxed_in": "r²SCAN", "before_relaxation": {"source": "a calculated one from the Open Quantum Materials Database", "space_group": "P-1", "cell": {"a": 4.288, "b": 7.399, "c": 8.534, "alpha": 110.4, "beta": 100.31, "gamma": 103.39}, "sites": [["Rb", "2i", 0.006, 0.1916, 0.3336], ["Sb", "2i", 0.3028, 0.653, 0.2001], ["Cl", "2i", 0.4326, 0.2661, 0.0627], ["F", "2i", 0.2027, 0.2683, 0.7004], ["F", "2i", 0.306, 0.6096, 0.4193], ["F", "2i", 0.4013, 0.9512, 0.3157]]}}, "values": {"formation_energy_eV_per_atom": -2.443, "energy_above_hull_meV_per_atom": 0, "cohesive_energy_eV_per_atom": 3.65, "band_gap_eV": 4.6, "gap_is_direct": false, "least_direct_gap_eV": 4.69, "density_g_per_cm3": 3.85, "volume_Å3_per_atom": 21.56, "magnetic_order": "none", "formation_energy_with_spin_orbit_eV_per_atom": -2.436, "band_gap_with_spin_orbit_eV": 4.55, "least_direct_gap_with_spin_orbit_eV": 4.64, "dimensions_of_bonding": 3, "is_polar": false, "nearest_neighbours_Å": {"Sb–F": 1.96, "Rb–F": 2.81, "Sb–Cl": 2.9}, "neighbours": {"Rb": "7 F at 2.81 to 3.22 Å and 3 Cl (1 at 3.39, 1 at 3.46 and 1 at 3.84 Å)", "Sb": "4 F (2 at 1.96, 1 at 1.98 and 1 at 2.79 Å) and 2 Cl at 2.90 and 2.95 Å", "Cl": "2 Sb at 2.90 and 2.95 Å (94° apart) and 3 Rb (1 at 3.39, 1 at 3.46 and 1 at 3.84 Å)", "F1": "2 Sb at 1.96 and 2.79 Å and 2 Rb at 2.94 and 3.22 Å", "F2": "1 Sb at 1.98 Å and 3 Rb (1 at 2.91, 1 at 3.05 and 1 at 3.06 Å)", "F3": "1 Sb at 1.96 Å and 2 Rb at 2.81 and 2.85 Å"}, "shortest_distances_of_other_pairs_Å": {"Sb–Sb": 3.77}, "lowest_mixture_of_other_formulas": [{"formula": "RbSb2F7", "space_group": "P2_1/c", "share_of_atoms": 0.556, "formation_energy_eV_per_atom": -2.655, "structure_is_from": "the Materials Project"}, {"formula": "Rb2SbCl3F2", "space_group": "P-1", "share_of_atoms": 0.444, "formation_energy_eV_per_atom": -2.167, "structure_is_from": "the Materials Project"}], "energy_above_that_mixture_meV_per_atom": -5}, "notes_on_the_results": {"notes": ["Through its 2 Cl and 4 F, Sb shares an edge with 1 Sb, and corners with 2 Sb (Sb–F–Sb 141°). That count leaves out Rb.", "Another structure of this formula, one from the Materials Project in space group Pbca, is level with the crystal, and has nearly the same volume.", "The relaxed crystal is itself among the listed phases, one from OQMD.", "No moments survive from a start with parallel spins.", "The band gap is indirect, from a point near k = (0.03, 0.03, −0.29) to the zone-boundary point k = (0, 0.5, −0.5). The least direct gap lies at the zone-boundary point k = (0, 0.5, −0.5). Here k is in the reciprocal axes of the conventional cell."]}, "run_times": {"relaxation_and_ground_state": ["The learned potential PET-MAD, first guess at the structure, which DFT may not use (12 atoms): 15 s on 4 vCPUs (AMD EPYC).", "r²SCAN single point, 2 runs (12 atoms): 11 s (36 k-points) and 25 s (45 k-points, spin-polarised) on 4 vCPUs (Intel Xeon).", "r²SCAN relaxation, 2 runs (12 atoms): 16 s (168 k-points, 2 steps) and 17 s (45 k-points, 8 steps) on 16 vCPUs (Intel Xeon).", "r²SCAN single point with band energies (12 atoms, 45 k-points, bands at 154 k-points): 10 s on 16 vCPUs (Intel Xeon).", "r²SCAN single point with band energies, 2 runs (12 atoms, 45 k-points): 19 s (bands at 30 k-points) and 31 s (bands at 38 k-points) on 4 vCPUs (Intel Xeon).", "r²SCAN+SOC single point with band energies (12 atoms, 36 k-points, bands at 13 k-points): 16 s on 16 vCPUs (Intel Xeon).", "Together these used 22 vCPU-minutes."]}}